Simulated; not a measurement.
{"formula": "MgZnGe", "space_group": "P4/nmm", "property": "band gap", "method": {"name": "HSE06, without phonons or spin–orbit coupling", "program": "dft", "known_error": "In our tests HSE06 closed several narrow gaps, of up to 0.3 eV, and an optical one of 0.75 eV. A zero can also be false where the real crystal has a lower symmetry."}, "structure": {"origin_choice": 2, "cell": {"a": 4.037, "c": 6.603}, "sites": [["Mg", "2c", 0.25, 0.25, 0.3411], ["Zn", "2a", 0.75, 0.25, 0], ["Ge", "2c", 0.25, 0.25, 0.7498]], "relaxed_in": "r²SCAN", "starting_structure": "a calculated one from the Alexandria database"}, "values": {"band_gap_eV": 0.0}, "ground_state": {"method": "r²SCAN", "program": "dft", "energy_above_hull_meV_per_atom": 61, "band_gap_eV": 0.0, "magnetic_order": "none"}, "notes_on_the_results": {"notes": ["The remaining notes are on the crystal's structure and ground state.", "Another structure of this formula, one from Alexandria in space group Pnma, lies 25 meV per atom below the crystal."]}, "run_times": {"this_property": ["HSE06 single point with band energies (6 atoms, 128 k-points, bands at 3 k-points): 25 s on 16 vCPUs (Intel Xeon)."]}}